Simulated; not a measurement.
{"formula": "NaYNiH6", "space_group": "F-43m", "property": "band gap", "method": {"name": "HSE06, without phonons or spin–orbit coupling", "program": "dft", "known_error": "In our tests on 44 magnetic insulators of 3d metals, HSE06 missed the measured gap, mostly an edge of absorption, by 0.7 eV on average, and was usually too wide."}, "notes": ["Whether the gap is direct is judged in the zone of the magnetic cell, which is twice as large as the crystal's primitive cell and folds its bands.", "HSE06 can open a false gap in a magnetic chalcogenide, pnictide or intermetallic compound of V, Cr, Fe, Co or Ni that is really a metal, or make a real gap far too wide: in one of our tests three times the measured one."], "caution": "The crystal's structure or ground state is in some doubt; see the notes after the results.", "structure": {"cell": {"a": 6.82}, "sites": [["Na", "4a", 0, 0, 0], ["Y", "4b", 0.5, 0.5, 0.5], ["Ni", "4c", 0.25, 0.25, 0.25], ["H", "24g", 0.0112, 0.25, 0.25]], "relaxed_in": "r²SCAN", "starting_structure": "a calculated one, made by putting other elements into a structure from the Materials Project or the Crystallography Open Database and relaxing it with the learned potential PET-OMat"}, "values": {"band_gap_eV": 0.91, "gap_type": "indirect", "least_direct_gap_eV": 1.33}, "ground_state": {"method": "r²SCAN", "program": "dft", "energy_above_hull_meV_per_atom": 51, "band_gap_eV": 0.0, "magnetic_order": "antiferromagnetic"}, "notes_on_the_results": {"notes": ["The structure was relaxed as a metal's, since r²SCAN leaves it no gap.", "The remaining notes are on the crystal's structure and ground state.", "Only some starts reach its moments, and DFT often gives such a metal moments that the real one lacks, so this one's may not be real.", "In its magnetic order, a distortion strains the crystal by up to 1.2% and shifts atoms by up to 0.01 Å, which is averaged out in the structure that is given."]}, "run_times": {"this_property": ["HSE06 single point with band energies, 2 runs (18 atoms, 108 k-points, bands at 2 k-points, spin-polarised): 56 to 61 s each on 16 vCPUs (Intel Xeon).", "PBEsol+U single point, 6 runs (18 atoms, 3×3×3 k-mesh, spin-polarised): 7 to 20 s each on 4 vCPUs (Intel Xeon), summing to 69 s.", "PBEsol+U search for the lowest filling of the orbitals (18 atoms, 3×3×3 k-mesh, spin-polarised, light settings): 10 s on 4 vCPUs (Intel Xeon).", "Together these used 36 vCPU-minutes."]}}